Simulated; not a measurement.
{"step": "Ru(cymene)(chd)* → Ru(chd)* + cymene*", "covered_by": "NH*, 6 in the cell, or 3.8 a nm²", "abbreviations": {"cymene": "p-cymene, C10H14", "chd": "1,3-cyclohexadiene, C6H8"}, "face": "Ru(0001)", "about": "Part of a network of reactions for the thermal atomic layer deposition of Ru on itself. The slab was cut from the crystal at rev-vdW-DF2's lattice (a = 2.711, c = 4.276 Å), and is 6.4 Å thick, with its lowest 50% of atoms held. In rev-vdW-DF2's tests of this slab with Cl, CO and an adatom, a finer k-mesh than the energies' moved an energy of adsorption by up to 0.01 eV (0.5%), a wider cell (where the site was the same) by 0.01 eV (0.6%), and more held layers by 0.07 eV (3.3%), where the percentages are of those energies' mean size.", "method": "Plane-wave PAW DFT in our DFT code. rev-vdW-DF2 made the structures and vibrations, from starts that learned potentials proposed, and r²SCAN+rVV10, optB88-vdW and RPBE are single points on those structures. optB88-vdW is close kin to rev-vdW-DF2, so their agreement shows little. RPBE has no dispersion, so it binds large fragments too weakly, to the slab and to each other. A star marks what is adsorbed. Energies are electronic, with no zero-point energy unless they say so. PET-MAD ran with D3 dispersion. The slab is Ru100, with its lowest 50 atoms held, in a cell of 1.59 nm² by 27.5 Å, with a dipole correction. Its k-mesh is 2×2 shifted for structures and 3×3 shifted for energies, which are extrapolated from a Gaussian smearing of 0.2 eV. Each energy had a search for lower electronic states. rev-vdW-DF2's also tested for a magnet, and the other methods have spin only where it found one. In a bond or a structure the slab's atoms are marked (s) and the layer's (l), and z is from the slab's highest atom under the layer alone. Atoms count as bonded within 1.22 times the sum of their covalent radii plus 0.1 Å, and hollows of different stacking aren't told apart. Wavenumbers are with the slab held still, so by the reduced mass the stretch of a bond to one of its atoms is too low, by up to about half where that atom is much the lighter. The layer is held still too, so the stretch of a heavy atom's bond to one of its light atoms can be several times too low. The layer's copies are spectators, and whatever the equation names is added to them. Every structure has that same count, which stay whole on the slab but are arranged anew, and its energy is taken against the layer alone, as its own search arranged it, which needn't be the lowest way. What is added can squeeze the spectators into the rest of a small cell, which can cost more than on a wide face at this coverage. Only a metal atom that is added, bare or in a complex, may bond to spectators, and not if one of its ligands is their like. Any other bond to one counts as another species, and so as another step. Whether such a layer would form, or last at a process's temperature, isn't tested here. Each reactant and product is at its lowest found, in a cell of its own with the whole layer. But Ru(cymene)(chd)* was sought by landing the free molecule, so a lower form may lie behind a barrier. A path may pass through such a form, and the values still count from the given one.", "the_layer_alone_in_rev-vdW-DF2": {"copies_by_their_bonds": {"N to 3 Ru": 6}}, "search": "The learned potential PET-MAD began 64 scans, tried tops in 272 further arrangements of the spectators, and refined the lowest. DFT tried 3 of its lowest paths, and a lower one may exist. Moves between sites, of the spectators too, are taken to be faster than the step.", "known_errors": ["Against 15 barriers of small molecules on Ru, Rh, Ir and NiAl, derived from measurements (three are those of functionals that match molecular beams, one of them RPBE), the mean absolute error was 0.41 eV (46% of the mean size) in rev-vdW-DF2, 0.50 (55%) in r²SCAN+rVV10, 0.35 (39%) in optB88-vdW and 0.16 (18%) in RPBE. On average rev-vdW-DF2 put the 7 from the gas 0.56 eV (77%) too low, the 5 splittings on the surface 0.29 eV (31%) too low and the 3 recombinations 0.28 eV (22%) too high. In rev-vdW-DF2, 29 differences between them of over 0.2 eV (0.87 on average) were 58% off, and 86% had the right sign. So rev-vdW-DF2 missed our pass mark (0.2 eV and 25%, with differences under 50% off and 85% right in sign). RPBE met it. Trends between faces are barely tested. No measured case had a halogen, a precursor or a large ligand, or was on Mo or a silicide.", "In all 26 whole reactions that were checked against tabulated enthalpies (of metal halides, carbonyls and RuO₄), all four methods put the way from the gaseous precursor to the film too far uphill, by a mean 1.6 to 1.9 eV a molecule (47% to 57% of the mean size). Their spread doesn't show this error, and how it's shared among the steps is unknown.", "That check is of clean faces. Among spectators only two values were checked, water's binding among O on Ru and CO's barrier to burning among O on Rh (with 0.44 of a layer, against the measured 0.5), and the mean absolute error was 0.18 eV (20% of the mean size) in rev-vdW-DF2, 0.33 (37%) in r²SCAN+rVV10, 0.18 (21%) in optB88-vdW and 0.27 (30%) in RPBE. These are too few for a pass.", "A lower arrangement may exist. A fragment that is no step's reactant has seldom had such a start.", "Of 161 random states and tops on covered faces, a search twice as long from another seed found one lower by over 0.1 eV for 29 (18%), by 1.12 eV at most, and only a higher one for 25. It found one for 1 of the 2 that had none.", "In 14 random cases with no spin in the narrower cells, VASP's r²SCAN+rVV10 gave the saddles' heights over their two ends within 0.008 eV of this program's on average (1.0% of their mean size), and 0.04 eV at worst."], "outcome": "The top is a saddle that was converged on DFT's forces, with a negative curvature along its mode. DFT relaxations from its two sides gave the structures before and after it. Those could stop at 0.05 eV/Å, so either may be a shelf and no true minimum. It's the highest point of a path of several stages, not all of which DFT followed. The saddle's mode hardly changes the reacting Ru–C distance, so it's mainly another motion, such as a turn, a slide or an approach to the slab.", "top_above_the_reactants_eV": {"covered": {"rev-vdW-DF2": 1.04, "r²SCAN+rVV10": 0.93, "optB88-vdW": 1.29, "RPBE": 2.45, "range": "1.52 eV, 106% of their mean size (0.36 eV without RPBE)"}}, "top_above_the_free_molecule_eV": {"covered": {"rev-vdW-DF2": -0.04, "r²SCAN+rVV10": -0.4, "optB88-vdW": -0.05, "RPBE": 2.92, "range": "3.32 eV, 389% of their mean size (0.36 eV without RPBE)", "signs": "differ, but only by RPBE's"}}, "rates": {"about": "By transition-state theory, at kT/h over the highest in free energy of the top and the two sides, with no tunnelling, diffusion or count of equivalent paths. Where two fragments meet, a constant is per site, and is to be multiplied by both coverages. The adsorbate's atoms vibrate harmonically on a rigid slab, with imaginary modes and those under 50 cm⁻¹ raised to that, which understates the entropy of what is loosely bound. They leave out the layer's own vibrations and the entropy of its arrangements. The products apart have no energy here, so no rise to them is counted.", "°C": [200, 300, 400], "forward": {"rev-vdW-DF2_zero_point_change_to_the_top_eV": -0.21, "rev-vdW-DF2_prefactor_over_the_top_at_300_°C_per_s": "1.5e+12", "log10_rate_constant_per_s": {"rev-vdW-DF2": [3.3, 4.9, 6.0], "r²SCAN+rVV10": [4.4, 5.8, 6.8], "optB88-vdW": [0.6, 2.7, 4.1], "RPBE": [-11.8, -7.6, -4.6], "range": [16.2, 13.4, 11.4], "range_without_RPBE": [3.8, 3.1, 2.7]}}, "from_the_gas": {"about": "Of an ideal gas that is trapped at every collision, and then either leaves or takes this step, on 15 sites a nm². It assumes a free way to where the path begins, which may be a ready hole in the layer, so the real chance may be orders of magnitude lower.", "collisions_per_site_and_s_at_10_Pa": [4500.0, 4100.0, 3800.0], "log10_chance_per_collision_if_the_way_in_is_free": {"rev-vdW-DF2": [-4.2, -4.5, -4.6], "r²SCAN+rVV10": [-0.6, -1.4, -2.0], "optB88-vdW": [-4.2, -4.4, -4.6], "RPBE": [-35.8, -30.6, -26.8], "range": [35.2, 29.2, 24.8], "range_without_RPBE": [3.6, 3.1, 2.6]}}}, "in_rev-vdW-DF2": {"apart": {"Ru(cymene)(chd)*": "no bond to the slab"}, "along_the_path": {"before": {"eV_against_the_top_on_the_structures_mesh": -0.18, "parting_Ru1–C22_Å": 2.14, "bonded": "C to 1 Ru (×6)"}, "top": {"eV_against_the_top_on_the_structures_mesh": 0.0, "parting_Ru1–C22_Å": 2.24, "bonded": "C to 1 Ru (×6)"}, "after": {"eV_against_the_top_on_the_structures_mesh": -2.91, "parting_Ru1–C22_Å": 5.01, "bonded": "Ru to 3 Ru; C to 1 Ru (×4); C to 2 Ru"}}, "at_the_top": {"bonds_to_the_slab_Å": {"C6–Ru(s)": [2.28], "C7–Ru(s)": [2.22], "C9–Ru(s)": [2.26], "C11–Ru(s)": [2.23], "C22–Ru(s)": [2.3], "C24–Ru(s)": [2.18]}, "own_bonds_Å": {"C2–C6": 1.52, "C6–C7": 1.47, "C7–C9": 1.43, "C9–C11": 1.48, "C11–C12": 1.54, "C12–C14": 1.52, "C12–C18": 1.54, "Ru1–C22": 2.24, "C11–C22": 1.47, "Ru1–H23": 1.97, "C22–H23": 1.15, "Ru1–C24": 2.34, "C6–C24": 1.47, "C22–C24": 1.46, "Ru1–C26": 2.1, "Ru1–C28": 2.1, "C26–C28": 1.43, "Ru1–C30": 2.13, "C28–C30": 1.43, "C30–C32": 1.52, "C32–C35": 1.54, "Ru1–C38": 2.12, "C26–C38": 1.44, "C35–C38": 1.52}, "bader_charge_e": -0.52, "bader_charges_e": {"Ru1": 0.46, "C2": 0.03, "C6": -0.06, "C7": -0.11, "C9": -0.12, "C11": -0.07, "C12": 0.08, "C14": 0.01, "C18": 0.01, "C22": -0.22, "C24": -0.23, "C26": -0.12, "C28": -0.11, "C30": -0.09, "C32": 0.05, "C35": 0.04, "C38": -0.08}, "work_function_eV": {"the_layer_alone": 4.18, "with_it": 3.71}, "wavenumbers_cm-1": "49i 32 45 49 57 72 81 83 93 114 132 154 178 202 208 228 234 259 264 292 318 345 369 378 400 413 428 447 482 498 502 537 546 565 599 622 681 731 746 771 793 798 801 829 835 846 848 865 873 888 898 921 933 937 973 977 991 1000 1001 1021 1044 1076 1083 1086 1098 1116 1121 1153 1157 1204 1214 1235 1243 1256 1286 1292 1303 1309 1320 1327 1336 1345 1356 1373 1382 1389 1393 1407 1414 1422 1423 1424 1432 1436 1439 2439 2559 2818 2846 2863 2865 2888 2892 2909 2928 2940 2964 2964 2967 2986 2988 3002 3004 3015 3049 3064 3067", "to_the_nearest_spectators_Å": ["H8–N(l) 2.47", "H23–N(l) 2.60", "H13–H(l) 2.88"], "structure_Å": "Ru1 0.00 0.00 3.65; C2 -2.63 -2.75 3.04; H3 -2.60 -2.35 4.07; H4 -3.53 -3.38 2.93; H5 -1.75 -3.40 2.90; C6 -2.64 -1.61 2.04; C7 -3.85 -0.77 2.02; H8 -4.76 -1.25 2.39; C9 -3.83 0.66 1.98; H10 -4.75 1.16 2.31; C11 -2.60 1.47 2.06; C12 -2.68 2.56 3.14; H13 -3.60 3.14 2.92; C14 -1.51 3.54 3.19; H15 -1.71 4.34 3.92; H16 -1.35 4.03 2.21; H17 -0.58 3.03 3.48; C18 -2.84 1.90 4.52; H19 -1.93 1.30 4.75; H20 -3.71 1.23 4.56; H21 -2.95 2.65 5.32; C22 -1.39 0.64 2.01; H23 -0.38 1.19 2.12; C24 -1.40 -0.81 1.96; H25 -0.43 -1.36 2.21; C26 1.54 0.76 4.86; H27 1.57 1.80 5.18; C28 0.79 -0.23 5.58; H29 0.18 0.05 6.44; C30 0.71 -1.52 4.95; H31 -0.03 -2.21 5.37; C32 1.92 -2.16 4.30; H33 2.49 -2.76 5.04; H34 1.57 -2.88 3.53; C35 2.81 -1.09 3.64; H36 3.06 -1.38 2.60; H37 3.77 -0.99 4.18; C38 2.10 0.25 3.63; H39 2.51 0.98 2.92; Ru(s) -2.67 -2.53 -0.05; Ru(s) -4.06 -0.18 -0.11; Ru(s) -2.66 2.12 -0.07; Ru(s) -1.27 -0.20 -0.13; N(l) -6.77 -1.89 1.12; N(l) 1.36 2.88 1.19; H(l) -5.32 5.32 2.16"}}, "notes": ["Ru(cymene)(chd)* is bound differently on the clean face (C to 1 Ru (×3); H to 1 Ru), so the two faces' values are of unlike states.", "The clean face's top is no saddle.", "In RPBE the reactant lies above the free molecule at this structure, so barriers and rates from that state mean little there."], "doubts": ["The barrier to getting through the layer from the gas has no estimate here, and may be what limits this step."], "run_times": ["a search for a fragment's layers with the learned potential PET-MAD (162 atoms): 2,599 s on 16 vCPUs (AMD EPYC).", "anneals by molecular dynamics, and relaxations with a learned potential, and not DFT (112 atoms): 93 s on one shared H100.", "relaxations with a learned potential, and not DFT (112 atoms): 1 s on one shared H100.", "rev-vdW-DF2 relaxation of a slab in our DFT code, 4 runs (112 atoms): 84 to 139 s each on 16 vCPUs (AMD EPYC).", "rev-vdW-DF2 single point on a slab in our DFT code, with a search for lower electronic states, 3 runs (112 atoms): 53 to 820 s each on 16 vCPUs (AMD EPYC).", "a search for a fragment's poses with the learned potential PET-MAD (139 atoms): 688 s on 16 vCPUs (AMD EPYC).", "a search for a step's saddles with the learned potential PET-MAD, 2 runs (139 to 151 atoms): 3,392 to 13,900 s each on 16 vCPUs (AMD EPYC).", "a search for a fragment's poses among spectators with the learned potential PET-MAD (151 atoms): 541 s on 16 vCPUs (AMD EPYC).", "rev-vdW-DF2 search for a saddle and its ends in our DFT code, with the learned potential PET-MAD choosing the steps (151 atoms): 7,568 s on 16 vCPUs (Intel Xeon).", "r²SCAN+rVV10 single point on a slab in our DFT code, with a search for lower electronic states, 2 runs (112 to 151 atoms): 317 to 677 s each on 16 vCPUs (AMD EPYC, Intel Xeon).", "optB88-vdW single point on a slab in our DFT code, with a search for lower electronic states, 2 runs (112 to 151 atoms): 142 to 208 s each on 16 vCPUs (AMD EPYC).", "RPBE single point on a slab in our DFT code, with a search for lower electronic states, 2 runs (112 to 151 atoms): 80 to 175 s each on 16 vCPUs (AMD EPYC).", "a run of our DFT code that needed more memory (151 atoms): 542 s on 16 vCPUs (AMD EPYC).", "rev-vdW-DF2 single point on a slab in our DFT code, with a search for lower electronic states (151 atoms): 700 s on 32 vCPUs (AMD EPYC).", "rev-vdW-DF2 force constants of an adsorbate by finite differences in our DFT code, 7 runs (151 atoms): 1,564 to 5,967 s each on 16 vCPUs (AMD EPYC, Intel Xeon)."]}